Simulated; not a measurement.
{"material": "amorphous Ba₂Nd₂O₅ on 4H-SiC", "family": "amorphous insulators on GaN and silicon carbide", "design": {"channel": "4H-SiC", "host": "Nd", "guest": "Ba", "share": 0.5, "nitrogen": 0}, "what": "one periodic stack of amorphous Ba₂Nd₂O₅ and 4H-SiC(0001), with two interfaces", "formula": "Ba18Nd18C120H24O57Si120", "method": "Quenched from the melt with the learned potential PET-MAD, and partly relaxed in r²SCAN (our DFT code) with the channel's inner planes held. The barriers use this stack's line-up, HSE06 edges for the channel, and dielectric-dependent PBE0 edges for the vibrating glass. The channel is two mirrored halves, whose backs are capped with hydrogen and face each other across a gap.", "check_against_measurements": {"summary": "Barriers for holes were compared with 18 photoemission values from three groups, mostly of simple oxides on GaN. A change of insulator within one group's values was 0.63 eV off, against 1.03 eV for predicting no change, but among the metal oxides alone it was hardly better than predicting no change. Barriers for electrons failed the same check (1.6 eV off, no better than no change), and oxynitrides, the interface's own dipole and the other properties are unchecked.", "properties": {"barrier for holes": {"bar": "missed, with an error in a change of 0.63 eV, where 0.5 was allowed and predicting no change gives 1.03", "least_change_taken_as_resolved": "0.65 eV"}}, "failed": {"barrier for electrons": "an error in a change of 1.63 eV, against a bar of 0.50 and 1.60 for predicting no change"}}, "known_limit": "Against 12 measured cases on GaN and SiC, ten of this method's conduction edges were within about 0.8 eV, as often high as low. MgO's was about 3 eV too low, and that of an oxide of Al and Ti 1.5 eV too high. So a change in the barrier for electrons between insulators was no better than predicting none. Where our DFT code holds a lanthanide's 4f shell in the core, it uses pslibrary's PAW files with an added f projector. That projector was set by agreement with VASP, so a repeat in VASP isn't wholly independent.", "caveats": ["The learned potential treated Nd as La. DFT has Nd with its 4f shell in the core, so the edges leave out any 4f levels.", "By our own rule, a cell is partly crystallised if its cations' strongest Bragg peak is over half a perfect crystal's. Glassy ones have 0.15 to 0.4 of it, and some lie between.", "The hybrid's gaps of these glasses can miss those of real films by about 2 eV either way. Silica's is 9.9 eV against a measured 8.9 (Afanas'ev and Stesmans, 2000), and MgO's barriers on GaN are 2.3 eV for holes and 0.1 for electrons, against a measured 1.2 and 2.8 (Supardan and colleagues, 2019)."], "quench_ps": 13.8, "partly_crystallised": false, "strongest_bragg_peak_of_the_cations": 0.269, "barriers_ev": {"electrons": 0.157, "holes": 0.844}, "r2scan_gap_at_one_k_point_ev": 1.111, "largest_force_left_ev_angstrom": 0.085, "structure_from_learned_potential": {"lattice_angstrom": [[9.228, 5.328, 0.0], [-9.228, 5.328, 0.0], [0.0, 0.0, 49.438]], "sites_fractional": [["Si", 0.9962, 0.4996, 0.5555], ["Si", 0.1611, 0.8329, 0.5553], ["Si", 0.998, 0.9983, 0.544], ["Si", 0.1666, 0.3335, 0.5555], ["Si", 0.33, 0.6658, 0.557], ["Si", 0.3293, 0.1593, 0.5572], ["Si", 0.4987, 0.4999, 0.5566], ["Si", 0.6661, 0.8361, 0.5561], ["Si", 0.4988, 0.9994, 0.5558], ["Si", 0.6655, 0.3335, 0.5473], ["Si", 0.8277, 0.6709, 0.5564], ["Si", 0.8408, 0.1716, 0.5542], ["C", 0.1639, 0.6664, 0.5428], ["C", 0.3319, 0.9985, 0.5424], ["C", 0.1675, 0.1664, 0.5418], ["C", 0.3328, 0.4998, 0.5428], ["C", 0.4984, 0.8331, 0.5429], ["C", 0.4954, 0.3299, 0.543], ["C", 0.6628, 0.6677, 0.5425], ["C", 0.8311, 0.0005, 0.541], ["C", 0.6686, 0.1666, 0.5421], ["C", 0.8311, 0.5036, 0.5421], ["C", 0.9954, 0.8298, 0.5406], ["C", 0.0026, 0.3368, 0.5414], ["Si", 0.1672, 0.6666, 0.5043], ["Si", 0.3332, 0.9993, 0.5041], ["Si", 0.1682, 0.1678, 0.5028], ["Si", 0.3334, 0.5011, 0.5043], ["Si", 0.4986, 0.8321, 0.5043], ["Si", 0.4985, 0.3327, 0.5034], ["Si", 0.6652, 0.6668, 0.5042], ["Si", 0.8317, 0.9996, 0.5024], ["Si", 0.6669, 0.1662, 0.503], ["Si", 0.8335, 0.5013, 0.5031], ["Si", 0.9991, 0.8315, 0.5024], ["Si", 0.0013, 0.3349, 0.5036], ["C", 0.1667, 0.5, 0.4908], ["C", 0.3333, 0.8333, 0.4908], ["C", 0.1667, 1.0, 0.4908], ["C", 0.3333, 0.3333, 0.4908], ["C", 0.5, 0.6667, 0.4908], ["C", 0.5, 0.1667, 0.4908], ["C", 0.6667, 0.5, 0.4908], ["C", 0.8333, 0.8333, 0.4908], ["C", 0.6667, 1.0, 0.4908], ["C", 0.8333, 0.3333, 0.4908], ["C", 0.0, 0.6667, 0.4908], ["C", 0.0, 0.1667, 0.4908], ["Si", 0.1667, 0.5, 0.4525], ["Si", 0.3333, 0.8333, 0.4525], ["Si", 0.1667, 1.0, 0.4525], ["Si", 0.3333, 0.3333, 0.4525], ["Si", 0.5, 0.6667, 0.4525], ["Si", 0.5, 0.1667, 0.4525], ["Si", 0.6667, 0.5, 0.4525], ["Si", 0.8333, 0.8333, 0.4525], ["Si", 0.6667, 1.0, 0.4525], ["Si", 0.8333, 0.3333, 0.4525], ["Si", 0.0, 0.6667, 0.4525], ["Si", 0.0, 0.1667, 0.4525], ["C", 0.1667, 0.6667, 0.4397], ["C", 0.3333, 0.0, 0.4397], ["C", 0.1667, 0.1667, 0.4397], ["C", 0.3333, 0.5, 0.4397], ["C", 0.5, 0.8333, 0.4397], ["C", 0.5, 0.3333, 0.4397], ["C", 0.6667, 0.6667, 0.4397], ["C", 0.8333, 0.0, 0.4397], ["C", 0.6667, 0.1667, 0.4397], ["C", 0.8333, 0.5, 0.4397], ["C", 0.0, 0.8333, 0.4397], ["C", 0.0, 0.3333, 0.4397], ["Si", 0.1667, 0.6667, 0.4015], ["Si", 0.3333, 0.0, 0.4015], ["Si", 0.1667, 0.1667, 0.4015], ["Si", 0.3333, 0.5, 0.4015], ["Si", 0.5, 0.8333, 0.4015], ["Si", 0.5, 0.3333, 0.4015], ["Si", 0.6667, 0.6667, 0.4015], ["Si", 0.8333, 0.0, 0.4015], ["Si", 0.6667, 0.1667, 0.4015], ["Si", 0.8333, 0.5, 0.4015], ["Si", 0.0, 0.8333, 0.4015], ["Si", 0.0, 0.3333, 0.4015], ["C", 1.0, 0.5, 0.3889], ["C", 0.1667, 0.8333, 0.3889], ["C", 0.0, 0.0, 0.3889], ["C", 0.1667, 0.3333, 0.3889], ["C", 0.3333, 0.6667, 0.3889], ["C", 0.3333, 0.1667, 0.3889], ["C", 0.5, 0.5, 0.3889], ["C", 0.6667, 0.8333, 0.3889], ["C", 0.5, 1.0, 0.3889], ["C", 0.6667, 0.3333, 0.3889], ["C", 0.8333, 0.6667, 0.3889], ["C", 0.8333, 0.1667, 0.3889], ["Si", 1.0, 0.5, 0.3506], ["Si", 0.1667, 0.8333, 0.3506], ["Si", 0.0, 0.0, 0.3506], ["Si", 0.1667, 0.3333, 0.3506], ["Si", 0.3333, 0.6667, 0.3506], ["Si", 0.3333, 0.1667, 0.3506], ["Si", 0.5, 0.5, 0.3506], ["Si", 0.6667, 0.8333, 0.3506], ["Si", 0.5, 1.0, 0.3506], ["Si", 0.6667, 0.3333, 0.3506], ["Si", 0.8333, 0.6667, 0.3506], ["Si", 0.8333, 0.1667, 0.3506], ["C", 0.1667, 0.6667, 0.3378], ["C", 0.3333, 0.0, 0.3378], ["C", 0.1667, 0.1667, 0.3378], ["C", 0.3333, 0.5, 0.3378], ["C", 0.5, 0.8333, 0.3378], ["C", 0.5, 0.3333, 0.3378], ["C", 0.6667, 0.6667, 0.3378], ["C", 0.8333, 0.0, 0.3378], ["C", 0.6667, 0.1667, 0.3378], ["C", 0.8333, 0.5, 0.3378], ["C", 0.0, 0.8333, 0.3378], ["C", 0.0, 0.3333, 0.3378], ["H", 0.1667, 0.6667, 0.3162], ["H", 0.3333, 0.0, 0.3162], ["H", 0.1667, 0.1667, 0.3162], ["H", 0.3333, 0.5, 0.3162], ["H", 0.5, 0.8333, 0.3162], ["H", 0.5, 0.3333, 0.3162], ["H", 0.6667, 0.6667, 0.3162], ["H", 0.8333, 0.0, 0.3162], ["H", 0.6667, 0.1667, 0.3162], ["H", 0.8333, 0.5, 0.3162], ["H", 0.0, 0.8333, 0.3162], ["H", 0.0, 0.3333, 0.3162], ["Si", 0.9987, 0.505, 0.9987], ["Si", 0.1718, 0.8425, 0.9991], ["Si", 0.9994, 0.9993, 0.9998], ["Si", 0.1658, 0.3406, 0.9969], ["Si", 0.3308, 0.6731, 0.9983], ["Si", 0.3355, 0.1729, 0.0093], ["Si", 0.4973, 0.5014, 0.9976], ["Si", 0.6665, 0.8339, 0.9984], ["Si", 0.5037, 0.0026, 0.012], ["Si", 0.6634, 0.3295, 0.9977], ["Si", 0.8331, 0.6688, 0.9968], ["Si", 0.8335, 0.1639, 0.9996], ["C", 0.1663, 0.6724, 0.0121], ["C", 0.336, 0.0048, 0.0146], ["C", 0.1666, 0.1711, 0.0121], ["C", 0.3321, 0.5043, 0.0112], ["C", 0.5, 0.8336, 0.0133], ["C", 0.5033, 0.3383, 0.0128], ["C", 0.6652, 0.6669, 0.0112], ["C", 0.833, 0.9987, 0.0128], ["C", 0.6701, 0.1702, 0.0136], ["C", 0.8287, 0.4991, 0.0111], ["C", 0.0015, 0.8344, 0.012], ["C", 0.9992, 0.3352, 0.0117], ["Si", 0.1656, 0.6667, 0.0503], ["Si", 0.3323, 0.9996, 0.0532], ["Si", 0.1656, 0.168, 0.0514], ["Si", 0.3325, 0.5009, 0.0498], ["Si", 0.5002, 0.8314, 0.0519], ["Si", 0.5021, 0.3361, 0.0516], ["Si", 0.6669, 0.6669, 0.0498], ["Si", 0.8333, 0.999, 0.0507], ["Si", 0.6693, 0.1692, 0.0521], ["Si", 0.8326, 0.5004, 0.0498], ["Si", 0.999, 0.8319, 0.0503], ["Si", 0.0006, 0.3342, 0.0501], ["C", 0.1667, 0.5, 0.0636], ["C", 0.3333, 0.8333, 0.0636], ["C", 0.1667, 1.0, 0.0636], ["C", 0.3333, 0.3333, 0.0636], ["C", 0.5, 0.6667, 0.0636], ["C", 0.5, 0.1667, 0.0636], ["C", 0.6667, 0.5, 0.0636], ["C", 0.8333, 0.8333, 0.0636], ["C", 0.6667, 1.0, 0.0636], ["C", 0.8333, 0.3333, 0.0636], ["C", 0.0, 0.6667, 0.0636], ["C", 0.0, 0.1667, 0.0636], ["Si", 0.1667, 0.5, 0.1019], ["Si", 0.3333, 0.8333, 0.1019], ["Si", 0.1667, 1.0, 0.1019], ["Si", 0.3333, 0.3333, 0.1019], ["Si", 0.5, 0.6667, 0.1019], ["Si", 0.5, 0.1667, 0.1019], ["Si", 0.6667, 0.5, 0.1019], ["Si", 0.8333, 0.8333, 0.1019], ["Si", 0.6667, 1.0, 0.1019], ["Si", 0.8333, 0.3333, 0.1019], ["Si", 0.0, 0.6667, 0.1019], ["Si", 0.0, 0.1667, 0.1019], ["C", 0.1667, 0.6667, 0.1146], ["C", 0.3333, 0.0, 0.1146], ["C", 0.1667, 0.1667, 0.1146], ["C", 0.3333, 0.5, 0.1146], ["C", 0.5, 0.8333, 0.1146], ["C", 0.5, 0.3333, 0.1146], ["C", 0.6667, 0.6667, 0.1146], ["C", 0.8333, 0.0, 0.1146], ["C", 0.6667, 0.1667, 0.1146], ["C", 0.8333, 0.5, 0.1146], ["C", 0.0, 0.8333, 0.1146], ["C", 0.0, 0.3333, 0.1146], ["Si", 0.1667, 0.6667, 0.1528], ["Si", 0.3333, 0.0, 0.1528], ["Si", 0.1667, 0.1667, 0.1528], ["Si", 0.3333, 0.5, 0.1528], ["Si", 0.5, 0.8333, 0.1528], ["Si", 0.5, 0.3333, 0.1528], ["Si", 0.6667, 0.6667, 0.1528], ["Si", 0.8333, 0.0, 0.1528], ["Si", 0.6667, 0.1667, 0.1528], ["Si", 0.8333, 0.5, 0.1528], ["Si", 0.0, 0.8333, 0.1528], ["Si", 0.0, 0.3333, 0.1528], ["C", 1.0, 0.5, 0.1654], ["C", 0.1667, 0.8333, 0.1654], ["C", 0.0, 0.0, 0.1654], ["C", 0.1667, 0.3333, 0.1654], ["C", 0.3333, 0.6667, 0.1654], ["C", 0.3333, 0.1667, 0.1654], ["C", 0.5, 0.5, 0.1654], ["C", 0.6667, 0.8333, 0.1654], ["C", 0.5, 1.0, 0.1654], ["C", 0.6667, 0.3333, 0.1654], ["C", 0.8333, 0.6667, 0.1654], ["C", 0.8333, 0.1667, 0.1654], ["Si", 1.0, 0.5, 0.2037], ["Si", 0.1667, 0.8333, 0.2037], ["Si", 0.0, 0.0, 0.2037], ["Si", 0.1667, 0.3333, 0.2037], ["Si", 0.3333, 0.6667, 0.2037], ["Si", 0.3333, 0.1667, 0.2037], ["Si", 0.5, 0.5, 0.2037], ["Si", 0.6667, 0.8333, 0.2037], ["Si", 0.5, 1.0, 0.2037], ["Si", 0.6667, 0.3333, 0.2037], ["Si", 0.8333, 0.6667, 0.2037], ["Si", 0.8333, 0.1667, 0.2037], ["C", 0.1667, 0.6667, 0.2165], ["C", 0.3333, 0.0, 0.2165], ["C", 0.1667, 0.1667, 0.2165], ["C", 0.3333, 0.5, 0.2165], ["C", 0.5, 0.8333, 0.2165], ["C", 0.5, 0.3333, 0.2165], ["C", 0.6667, 0.6667, 0.2165], ["C", 0.8333, 0.0, 0.2165], ["C", 0.6667, 0.1667, 0.2165], ["C", 0.8333, 0.5, 0.2165], ["C", 0.0, 0.8333, 0.2165], ["C", 0.0, 0.3333, 0.2165], ["H", 0.1667, 0.6667, 0.2381], ["H", 0.3333, 0.0, 0.2381], ["H", 0.1667, 0.1667, 0.2381], ["H", 0.3333, 0.5, 0.2381], ["H", 0.5, 0.8333, 0.2381], ["H", 0.5, 0.3333, 0.2381], ["H", 0.6667, 0.6667, 0.2381], ["H", 0.8333, 0.0, 0.2381], ["H", 0.6667, 0.1667, 0.2381], ["H", 0.8333, 0.5, 0.2381], ["H", 0.0, 0.8333, 0.2381], ["H", 0.0, 0.3333, 0.2381], ["O", 0.1251, 0.4863, 0.9044], ["Nd", 0.7041, 0.0908, 0.6218], ["O", 0.023, 0.2869, 0.7776], ["O", 0.3051, 0.4959, 0.6515], ["O", 0.3257, 0.6609, 0.5901], ["O", 0.9402, 0.2165, 0.6428], ["Nd", 0.9343, 0.1236, 0.8133], ["O", 0.8232, 0.4021, 0.8993], ["O", 0.8693, 0.1493, 0.7182], ["Ba", 0.2811, 0.1174, 0.7996], ["O", 0.6534, 0.8381, 0.966], ["O", 0.5449, 0.1514, 0.7722], ["Nd", 0.9351, 0.3284, 0.9343], ["Nd", 0.4752, 0.2734, 0.7339], ["O", 0.4725, 0.3956, 0.775], ["Ba", 0.4332, 0.3092, 0.6322], ["O", 0.1096, 0.7878, 0.8767], ["O", 0.6293, 0.2372, 0.6409], ["O", 0.0147, 0.9869, 0.787], ["Ba", 0.2932, 0.685, 0.6814], ["Nd", 0.0026, 0.5339, 0.868], ["Ba", 0.0592, 0.7309, 0.9313], ["O", 0.4853, 0.4766, 0.9655], ["Nd", 0.5374, 0.9596, 0.8043], ["O", 0.4276, 0.7242, 0.7865], ["O", 0.856, 0.1687, 0.5863], ["Nd", 0.5459, 0.6362, 0.7587], ["O", 0.3549, 0.2963, 0.901], ["Nd", 0.5271, 0.6775, 0.6197], ["O", 0.7982, 0.7288, 0.761], ["Ba", 0.0929, 0.2467, 0.683], ["O", 0.1616, 0.3377, 0.9641], ["O", 0.2144, 0.8916, 0.9679], ["O", 0.0001, 0.5134, 0.9662], ["O", 0.0186, 0.3669, 0.8401], ["Nd", 0.6508, 0.7249, 0.688], ["O", 0.5641, 0.8633, 0.6537], ["Ba", 0.2614, 0.1599, 0.9444], ["O", 0.7458, 0.0259, 0.7774], ["O", 0.316, 0.1527, 0.5896], ["Nd", 0.8548, 0.5977, 0.7279], ["O", 0.4984, 0.7458, 0.7212], ["Ba", 0.6761, 0.1387, 0.875], ["O", 0.872, 0.6283, 0.836], ["Nd", 0.9232, 0.8296, 0.8666], ["O", 0.7118, 0.0072, 0.8357], ["O", 0.7814, 0.7247, 0.9032], ["O", 0.831, 0.686, 0.5884], ["O", 0.2137, 0.8454, 0.7918], ["Ba", 0.524, 0.9944, 0.9496], ["Ba", 0.6464, 0.4652, 0.9247], ["Ba", 0.3596, 0.5553, 0.93], ["O", 0.8966, 0.5118, 0.7729], ["O", 0.6816, 0.8579, 0.5887], ["O", 0.8383, 0.6788, 0.9642], ["O", 0.1377, 0.84, 0.587], ["Nd", 0.1528, 0.9467, 0.6936], ["Ba", 0.656, 0.1322, 0.6872], ["O", 0.1161, 0.6479, 0.6451], ["O", 0.9762, 0.4897, 0.5878], ["O", 0.0932, 0.0582, 0.8448], ["O", 0.0113, 0.011, 0.9675], ["Ba", 0.8476, 0.5561, 0.6278], ["O", 0.6507, 0.6081, 0.6494], ["Ba", 0.6512, 0.3836, 0.8076], ["Ba", 0.15, 0.5321, 0.7963], ["O", 0.4025, 0.0506, 0.7075], ["Ba", 0.1097, 0.2457, 0.8806], ["O", 0.1646, 0.1137, 0.724], ["Nd", 0.9708, 0.7495, 0.7943], ["O", 0.1105, 0.7282, 0.717], ["O", 0.4688, 0.1275, 0.8383], ["Ba", 0.3021, 0.9011, 0.6221], ["Ba", 0.3473, 0.8578, 0.7459], ["O", 0.3423, 0.7024, 0.9663], ["O", 0.6363, 0.2934, 0.9659], ["Nd", 0.9233, 0.9949, 0.7445], ["Nd", 0.8456, 0.919, 0.9327], ["O", 0.5115, 0.0124, 0.5883], ["O", 0.0718, 0.9986, 0.9073], ["O", 0.4441, 0.0343, 0.9063], ["O", 0.1638, 0.3171, 0.588], ["O", 0.5019, 0.4928, 0.5891], ["O", 0.1775, 0.0779, 0.6535], ["Nd", 0.8124, 0.2507, 0.7552], ["Nd", 0.3, 0.0572, 0.8762], ["O", 0.811, 0.148, 0.9675], ["O", 0.7124, 0.3392, 0.722], ["O", 0.847, 0.1104, 0.9088], ["O", 0.8876, 0.8287, 0.7051], ["Nd", 0.1163, 0.4519, 0.6203], ["Ba", 0.0342, 0.049, 0.6096], ["O", 0.5948, 0.527, 0.719]]}, "structure_after_r2scan": {"lattice_angstrom": [[9.228, 5.328, 0.0], [-9.228, 5.328, 0.0], [0.0, 0.0, 49.438]], "sites_fractional": [["Si", 0.9991, 0.4983, 0.5559], ["Si", 0.1636, 0.8329, 0.5552], ["Si", 0.9982, 0.9981, 0.5449], ["Si", 0.1668, 0.3307, 0.5553], ["Si", 0.3311, 0.6636, 0.5571], ["Si", 0.3303, 0.1585, 0.5565], ["Si", 0.5002, 0.4973, 0.5562], ["Si", 0.664, 0.8322, 0.5566], ["Si", 0.4984, 0.998, 0.5559], ["Si", 0.6662, 0.3324, 0.5476], ["Si", 0.8296, 0.6708, 0.5566], ["Si", 0.841, 0.1718, 0.5546], ["C", 0.1652, 0.6657, 0.5429], ["C", 0.333, 0.9976, 0.542], ["C", 0.1678, 0.165, 0.5412], ["C", 0.3336, 0.498, 0.5428], ["C", 0.4985, 0.8318, 0.5428], ["C", 0.4965, 0.3289, 0.5423], ["C", 0.664, 0.6663, 0.5425], ["C", 0.8305, 0.999, 0.5416], ["C", 0.6684, 0.1655, 0.542], ["C", 0.8328, 0.5025, 0.5426], ["C", 0.997, 0.8304, 0.5407], ["C", 0.003, 0.3354, 0.5414], ["Si", 0.1675, 0.6664, 0.5045], ["Si", 0.3334, 0.999, 0.5041], ["Si", 0.1679, 0.167, 0.5028], ["Si", 0.3335, 0.5008, 0.5045], ["Si", 0.4985, 0.8317, 0.5046], ["Si", 0.4988, 0.3323, 0.5033], ["Si", 0.6653, 0.6666, 0.5044], ["Si", 0.8317, 0.9994, 0.5028], ["Si", 0.6668, 0.1661, 0.5032], ["Si", 0.8335, 0.501, 0.5034], ["Si", 0.9993, 0.8319, 0.5026], ["Si", 0.0014, 0.3347, 0.5038], ["C", 0.1667, 0.5, 0.4908], ["C", 0.3333, 0.8333, 0.4908], ["C", 0.1667, 1.0, 0.4908], ["C", 0.3333, 0.3333, 0.4908], ["C", 0.5, 0.6667, 0.4908], ["C", 0.5, 0.1667, 0.4908], ["C", 0.6667, 0.5, 0.4908], ["C", 0.8333, 0.8333, 0.4908], ["C", 0.6667, 1.0, 0.4908], ["C", 0.8333, 0.3333, 0.4908], ["C", 0.0, 0.6667, 0.4908], ["C", 0.0, 0.1667, 0.4908], ["Si", 0.1667, 0.5, 0.4525], ["Si", 0.3333, 0.8333, 0.4525], ["Si", 0.1667, 1.0, 0.4525], ["Si", 0.3333, 0.3333, 0.4525], ["Si", 0.5, 0.6667, 0.4525], ["Si", 0.5, 0.1667, 0.4525], ["Si", 0.6667, 0.5, 0.4525], ["Si", 0.8333, 0.8333, 0.4525], ["Si", 0.6667, 1.0, 0.4525], ["Si", 0.8333, 0.3333, 0.4525], ["Si", 0.0, 0.6667, 0.4525], ["Si", 0.0, 0.1667, 0.4525], ["C", 0.1667, 0.6667, 0.4397], ["C", 0.3333, 0.0, 0.4397], ["C", 0.1667, 0.1667, 0.4397], ["C", 0.3333, 0.5, 0.4397], ["C", 0.5, 0.8333, 0.4397], ["C", 0.5, 0.3333, 0.4397], ["C", 0.6667, 0.6667, 0.4397], ["C", 0.8333, 0.0, 0.4397], ["C", 0.6667, 0.1667, 0.4397], ["C", 0.8333, 0.5, 0.4397], ["C", 0.0, 0.8333, 0.4397], ["C", 0.0, 0.3333, 0.4397], ["Si", 0.1667, 0.6667, 0.4015], ["Si", 0.3333, 0.0, 0.4015], ["Si", 0.1667, 0.1667, 0.4015], ["Si", 0.3333, 0.5, 0.4015], ["Si", 0.5, 0.8333, 0.4015], ["Si", 0.5, 0.3333, 0.4015], ["Si", 0.6667, 0.6667, 0.4015], ["Si", 0.8333, 0.0, 0.4015], ["Si", 0.6667, 0.1667, 0.4015], ["Si", 0.8333, 0.5, 0.4015], ["Si", 0.0, 0.8333, 0.4015], ["Si", 0.0, 0.3333, 0.4015], ["C", 1.0, 0.5, 0.3889], ["C", 0.1667, 0.8333, 0.3889], ["C", 0.0, 0.0, 0.3889], ["C", 0.1667, 0.3333, 0.3889], ["C", 0.3333, 0.6667, 0.3889], ["C", 0.3333, 0.1667, 0.3889], ["C", 0.5, 0.5, 0.3889], ["C", 0.6667, 0.8333, 0.3889], ["C", 0.5, 1.0, 0.3889], ["C", 0.6667, 0.3333, 0.3889], ["C", 0.8333, 0.6667, 0.3889], ["C", 0.8333, 0.1667, 0.3889], ["Si", 1.0, 0.5, 0.3506], ["Si", 0.1667, 0.8333, 0.3506], ["Si", 0.0, 0.0, 0.3506], ["Si", 0.1667, 0.3333, 0.3506], ["Si", 0.3333, 0.6667, 0.3506], ["Si", 0.3333, 0.1667, 0.3506], ["Si", 0.5, 0.5, 0.3506], ["Si", 0.6667, 0.8333, 0.3506], ["Si", 0.5, 1.0, 0.3506], ["Si", 0.6667, 0.3333, 0.3506], ["Si", 0.8333, 0.6667, 0.3506], ["Si", 0.8333, 0.1667, 0.3506], ["C", 0.1667, 0.6667, 0.3378], ["C", 0.3333, 0.0, 0.3378], ["C", 0.1667, 0.1667, 0.3378], ["C", 0.3333, 0.5, 0.3378], ["C", 0.5, 0.8333, 0.3378], ["C", 0.5, 0.3333, 0.3378], ["C", 0.6667, 0.6667, 0.3378], ["C", 0.8333, 0.0, 0.3378], ["C", 0.6667, 0.1667, 0.3378], ["C", 0.8333, 0.5, 0.3378], ["C", 0.0, 0.8333, 0.3378], ["C", 0.0, 0.3333, 0.3378], ["H", 0.1667, 0.6667, 0.3162], ["H", 0.3333, 0.0, 0.3162], ["H", 0.1667, 0.1667, 0.3162], ["H", 0.3333, 0.5, 0.3162], ["H", 0.5, 0.8333, 0.3162], ["H", 0.5, 0.3333, 0.3162], ["H", 0.6667, 0.6667, 0.3162], ["H", 0.8333, 0.0, 0.3162], ["H", 0.6667, 0.1667, 0.3162], ["H", 0.8333, 0.5, 0.3162], ["H", 0.0, 0.8333, 0.3162], ["H", 0.0, 0.3333, 0.3162], ["Si", 0.9963, 0.4991, 0.9979], ["Si", 0.1718, 0.8425, 0.9992], ["Si", 0.9998, 0.9995, 0.9995], ["Si", 0.1684, 0.3386, 0.9973], ["Si", 0.3294, 0.671, 0.9977], ["Si", 0.3356, 0.1716, 0.0092], ["Si", 0.4996, 0.5011, 0.9973], ["Si", 0.6687, 0.8336, 0.9976], ["Si", 0.5034, 0.0018, 0.0104], ["Si", 0.6585, 0.325, 0.998], ["Si", 0.8356, 0.6686, 0.9963], ["Si", 0.8343, 0.1649, 0.9995], ["C", 0.1644, 0.6697, 0.0115], ["C", 0.3362, 0.0039, 0.0151], ["C", 0.1669, 0.1697, 0.0124], ["C", 0.3341, 0.5044, 0.0109], ["C", 0.5001, 0.8326, 0.0125], ["C", 0.5017, 0.3377, 0.0131], ["C", 0.6673, 0.667, 0.0108], ["C", 0.8332, 0.9989, 0.0124], ["C", 0.6696, 0.1686, 0.0139], ["C", 0.8279, 0.4968, 0.0105], ["C", 0.0016, 0.8343, 0.012], ["C", 0.0009, 0.3342, 0.0117], ["Si", 0.1648, 0.6659, 0.0499], ["Si", 0.3325, 0.9995, 0.0533], ["Si", 0.1657, 0.1677, 0.0514], ["Si", 0.3329, 0.5011, 0.0496], ["Si", 0.5005, 0.8316, 0.0514], ["Si", 0.5015, 0.3359, 0.0516], ["Si", 0.6674, 0.6671, 0.0494], ["Si", 0.8332, 0.9987, 0.0503], ["Si", 0.669, 0.1684, 0.052], ["Si", 0.8322, 0.4997, 0.0494], ["Si", 0.9988, 0.8317, 0.0501], ["Si", 0.0009, 0.334, 0.0499], ["C", 0.1667, 0.5, 0.0636], ["C", 0.3333, 0.8333, 0.0636], ["C", 0.1667, 1.0, 0.0636], ["C", 0.3333, 0.3333, 0.0636], ["C", 0.5, 0.6667, 0.0636], ["C", 0.5, 0.1667, 0.0636], ["C", 0.6667, 0.5, 0.0636], ["C", 0.8333, 0.8333, 0.0636], ["C", 0.6667, 1.0, 0.0636], ["C", 0.8333, 0.3333, 0.0636], ["C", 0.0, 0.6667, 0.0636], ["C", 0.0, 0.1667, 0.0636], ["Si", 0.1667, 0.5, 0.1019], ["Si", 0.3333, 0.8333, 0.1019], ["Si", 0.1667, 1.0, 0.1019], ["Si", 0.3333, 0.3333, 0.1019], ["Si", 0.5, 0.6667, 0.1019], ["Si", 0.5, 0.1667, 0.1019], ["Si", 0.6667, 0.5, 0.1019], ["Si", 0.8333, 0.8333, 0.1019], ["Si", 0.6667, 1.0, 0.1019], ["Si", 0.8333, 0.3333, 0.1019], ["Si", 0.0, 0.6667, 0.1019], ["Si", 0.0, 0.1667, 0.1019], ["C", 0.1667, 0.6667, 0.1146], ["C", 0.3333, 0.0, 0.1146], ["C", 0.1667, 0.1667, 0.1146], ["C", 0.3333, 0.5, 0.1146], ["C", 0.5, 0.8333, 0.1146], ["C", 0.5, 0.3333, 0.1146], ["C", 0.6667, 0.6667, 0.1146], ["C", 0.8333, 0.0, 0.1146], ["C", 0.6667, 0.1667, 0.1146], ["C", 0.8333, 0.5, 0.1146], ["C", 0.0, 0.8333, 0.1146], ["C", 0.0, 0.3333, 0.1146], ["Si", 0.1667, 0.6667, 0.1528], ["Si", 0.3333, 0.0, 0.1528], ["Si", 0.1667, 0.1667, 0.1528], ["Si", 0.3333, 0.5, 0.1528], ["Si", 0.5, 0.8333, 0.1528], ["Si", 0.5, 0.3333, 0.1528], ["Si", 0.6667, 0.6667, 0.1528], ["Si", 0.8333, 0.0, 0.1528], ["Si", 0.6667, 0.1667, 0.1528], ["Si", 0.8333, 0.5, 0.1528], ["Si", 0.0, 0.8333, 0.1528], ["Si", 0.0, 0.3333, 0.1528], ["C", 1.0, 0.5, 0.1654], ["C", 0.1667, 0.8333, 0.1654], ["C", 0.0, 0.0, 0.1654], ["C", 0.1667, 0.3333, 0.1654], ["C", 0.3333, 0.6667, 0.1654], ["C", 0.3333, 0.1667, 0.1654], ["C", 0.5, 0.5, 0.1654], ["C", 0.6667, 0.8333, 0.1654], ["C", 0.5, 1.0, 0.1654], ["C", 0.6667, 0.3333, 0.1654], ["C", 0.8333, 0.6667, 0.1654], ["C", 0.8333, 0.1667, 0.1654], ["Si", 1.0, 0.5, 0.2037], ["Si", 0.1667, 0.8333, 0.2037], ["Si", 0.0, 0.0, 0.2037], ["Si", 0.1667, 0.3333, 0.2037], ["Si", 0.3333, 0.6667, 0.2037], ["Si", 0.3333, 0.1667, 0.2037], ["Si", 0.5, 0.5, 0.2037], ["Si", 0.6667, 0.8333, 0.2037], ["Si", 0.5, 1.0, 0.2037], ["Si", 0.6667, 0.3333, 0.2037], ["Si", 0.8333, 0.6667, 0.2037], ["Si", 0.8333, 0.1667, 0.2037], ["C", 0.1667, 0.6667, 0.2165], ["C", 0.3333, 0.0, 0.2165], ["C", 0.1667, 0.1667, 0.2165], ["C", 0.3333, 0.5, 0.2165], ["C", 0.5, 0.8333, 0.2165], ["C", 0.5, 0.3333, 0.2165], ["C", 0.6667, 0.6667, 0.2165], ["C", 0.8333, 0.0, 0.2165], ["C", 0.6667, 0.1667, 0.2165], ["C", 0.8333, 0.5, 0.2165], ["C", 0.0, 0.8333, 0.2165], ["C", 0.0, 0.3333, 0.2165], ["H", 0.1667, 0.6667, 0.2381], ["H", 0.3333, 0.0, 0.2381], ["H", 0.1667, 0.1667, 0.2381], ["H", 0.3333, 0.5, 0.2381], ["H", 0.5, 0.8333, 0.2381], ["H", 0.5, 0.3333, 0.2381], ["H", 0.6667, 0.6667, 0.2381], ["H", 0.8333, 0.0, 0.2381], ["H", 0.6667, 0.1667, 0.2381], ["H", 0.8333, 0.5, 0.2381], ["H", 0.0, 0.8333, 0.2381], ["H", 0.0, 0.3333, 0.2381], ["O", 0.1621, 0.4622, 0.9043], ["Nd", 0.6955, 0.0599, 0.6202], ["O", 0.0412, 0.2715, 0.7801], ["O", 0.296, 0.4598, 0.6471], ["O", 0.3297, 0.6578, 0.59], ["O", 0.9351, 0.1748, 0.6428], ["Nd", 0.9597, 0.0942, 0.8125], ["O", 0.8564, 0.3875, 0.9021], ["O", 0.8771, 0.1101, 0.7192], ["Ba", 0.2998, 0.0758, 0.8], ["O", 0.6599, 0.8368, 0.9649], ["O", 0.5825, 0.128, 0.7729], ["Nd", 0.9735, 0.3143, 0.9349], ["Nd", 0.5148, 0.2448, 0.7362], ["O", 0.4973, 0.3637, 0.7758], ["Ba", 0.4397, 0.2881, 0.6318], ["O", 0.1369, 0.7532, 0.8784], ["O", 0.6429, 0.22, 0.6408], ["O", 0.0343, 0.9585, 0.7869], ["Ba", 0.2929, 0.6436, 0.6799], ["Nd", 0.029, 0.5032, 0.8703], ["Ba", 0.0988, 0.7156, 0.9323], ["O", 0.4942, 0.4784, 0.965], ["Nd", 0.572, 0.9351, 0.8034], ["O", 0.4552, 0.6992, 0.7865], ["O", 0.8533, 0.1723, 0.5867], ["Nd", 0.5608, 0.5957, 0.7596], ["O", 0.3766, 0.2266, 0.8982], ["Nd", 0.514, 0.6524, 0.6197], ["O", 0.8089, 0.6965, 0.7622], ["Ba", 0.0921, 0.2042, 0.6834], ["O", 0.1699, 0.3337, 0.9644], ["O", 0.2197, 0.8968, 0.9684], ["O", 0.9935, 0.4954, 0.9653], ["O", 0.0376, 0.3331, 0.8425], ["Nd", 0.66, 0.6717, 0.691], ["O", 0.5365, 0.8429, 0.6487], ["Ba", 0.2673, 0.1505, 0.9442], ["O", 0.7757, 0.0002, 0.7775], ["O", 0.3172, 0.1514, 0.5887], ["Nd", 0.8766, 0.5688, 0.7305], ["O", 0.5011, 0.6905, 0.721], ["Ba", 0.712, 0.1113, 0.8746], ["O", 0.9028, 0.6041, 0.8375], ["Nd", 0.9534, 0.7983, 0.8691], ["O", 0.7422, 0.9868, 0.8349], ["O", 0.7722, 0.7033, 0.9018], ["O", 0.8379, 0.6887, 0.5885], ["O", 0.2226, 0.8073, 0.7906], ["Ba", 0.5436, 0.0013, 0.9492], ["Ba", 0.6743, 0.4541, 0.9255], ["Ba", 0.4048, 0.587, 0.9297], ["O", 0.9134, 0.4897, 0.7739], ["O", 0.6716, 0.8457, 0.5894], ["O", 0.8478, 0.6806, 0.9636], ["O", 0.1435, 0.8418, 0.5869], ["Nd", 0.1653, 0.9173, 0.696], ["Ba", 0.6704, 0.1087, 0.6862], ["O", 0.1041, 0.6045, 0.6456], ["O", 0.9846, 0.4874, 0.5882], ["O", 0.1065, 0.0158, 0.8454], ["O", 0.0141, 0.0143, 0.9674], ["Ba", 0.8464, 0.5418, 0.6269], ["O", 0.6383, 0.5813, 0.6491], ["Ba", 0.6777, 0.3548, 0.8086], ["Ba", 0.169, 0.5139, 0.7988], ["O", 0.4154, 0.0265, 0.7102], ["Ba", 0.1364, 0.213, 0.8801], ["O", 0.1554, 0.0737, 0.7235], ["Nd", 0.9835, 0.7212, 0.7955], ["O", 0.1245, 0.6974, 0.7171], ["O", 0.4884, 0.0818, 0.8383], ["Ba", 0.2978, 0.8588, 0.6227], ["Ba", 0.3629, 0.8174, 0.7453], ["O", 0.3363, 0.6974, 0.9654], ["O", 0.6144, 0.2773, 0.9669], ["Nd", 0.9306, 0.9527, 0.7447], ["Nd", 0.8591, 0.8916, 0.9324], ["O", 0.5096, 0.0099, 0.5883], ["O", 0.0791, 0.9504, 0.9091], ["O", 0.474, 0.9719, 0.9032], ["O", 0.163, 0.3081, 0.5874], ["O", 0.5073, 0.4856, 0.5886], ["O", 0.1798, 0.0345, 0.6546], ["Nd", 0.8366, 0.2194, 0.7557], ["Nd", 0.33, 0.0131, 0.8758], ["O", 0.8132, 0.1566, 0.9674], ["O", 0.7446, 0.3145, 0.7227], ["O", 0.8867, 0.0979, 0.9104], ["O", 0.8961, 0.7869, 0.7061], ["Nd", 0.0896, 0.4044, 0.6206], ["Ba", 0.0458, 0.0204, 0.6099], ["O", 0.6156, 0.4883, 0.7197]]}, "definitions": "The barrier for holes is the channel's valence edge less the insulator's, and that for electrons is the insulator's conduction edge less the channel's. By our own rule, the glass's valence edge passes over one filled level for every 20 anions, which in oxides usually puts it 0.2 to 0.7 eV under the highest, and with nitrogen can put it further. Its conduction edge passes over up to as many empty levels that are spread over fewer than ten atoms.", "run_times": ["r²SCAN and HSE06 on the channel's crystal in our DFT code (8 atoms): 8 s on 16 vCPUs (Intel Xeon).", "melt, quench and vibrations of the glass with PET-MAD, 6 runs (90 atoms): 1,084 to 1,585 s each on 4 vCPUs (AMD EPYC).", "r²SCAN relaxation of the glass in our DFT code, 6 runs (90 atoms): 203 to 936 s each on 16 vCPUs (AMD EPYC, Intel Xeon).", "levels of the glass in our DFT code, once with HSE06 and twice with dielectric-dependent PBE0, 6 runs (90 atoms): 260 to 542 s each on 16 vCPUs (AMD EPYC).", "melt and quench of the insulator on the channel with PET-MAD, 10 runs (261 atoms): 776 to 1,365 s each on 16 vCPUs (AMD EPYC, Intel Xeon).", "r²SCAN relaxation of the stack in our DFT code, 10 runs (357 atoms): 245 to 830 s each on 16 vCPUs (AMD EPYC, Intel Xeon)."]}